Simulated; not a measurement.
{"material": "amorphous Sn₅₇Ga₂₃Ge₂₀ oxide", "nominal_atomic_percent": {"Ga": 7.97, "Ge": 6.93, "O": 65.34, "Sn": 19.76}, "how_its_cells_were_made": "The learned potential PET-MAD-S 1.6 cooled 6 melts of about 101 atoms (starting temperature 3200 to 3500 K) at 70 to 76 K/ps, with its pressure corrected to DFT's, to 45% of their starting temperature, and then to 300 K in a few ps. VASP, in r²SCAN+rVV10 without spin, then relaxed each glass's atoms and volume at 0 K. Springs kept the hot anions from pairing. So fast a quench leaves more disorder than a real glass has, and the composition may really crystallise or unmix.", "cell": "Number 3 of 6. One cell's values scatter about the glass's.", "atoms_in_the_cell": {"Ga": 8, "Ge": 7, "O": 66, "Sn": 20}, "structure": {"method": "A learned potential's quench, last relaxed in r²SCAN+rVV10 by our DFT code.", "cubic_cell_side_angstrom": 10.948, "positions_angstrom": {"Ga": [[7.08, 4.71, 0.35], [5.52, 6.56, 9.25], [7.56, 9.96, 8.37], [4.55, 8.54, 0.93], [4.93, 2.62, 1.61], [8.38, 5.91, 7.64], [4.38, 3.73, 9.93], [1.7, 3.1, 0.3]], "Ge": [[2.2, 9.84, 2.49], [1.84, 8.59, 5.49], [9.2, 0.7, 5.39], [4.77, 3.12, 6.66], [0.52, 1.65, 2.98], [1.99, 4.58, 8.04], [10.54, 5.12, 1.31]], "O": [[4.75, 2.61, 3.48], [7.15, 5.99, 3.75], [2.35, 7.02, 4.91], [7.06, 9.31, 5.0], [5.3, 3.38, 8.35], [6.45, 1.49, 1.65], [5.24, 7.44, 5.3], [3.1, 0.5, 2.37], [4.39, 6.86, 7.79], [5.85, 9.74, 7.54], [6.14, 8.12, 2.16], [9.85, 10.14, 4.76], [9.84, 1.68, 3.7], [8.14, 10.54, 2.3], [3.24, 3.75, 1.24], [8.7, 6.49, 5.92], [7.62, 1.0, 4.6], [2.92, 9.13, 6.71], [7.28, 6.69, 8.84], [0.5, 10.92, 2.35], [2.7, 4.35, 9.63], [0.19, 4.09, 10.63], [7.75, 3.48, 3.8], [7.61, 3.45, 10.09], [3.29, 4.4, 6.8], [8.77, 8.69, 7.64], [3.03, 6.97, 0.88], [3.77, 1.81, 6.11], [7.72, 6.43, 0.45], [8.9, 1.27, 0.71], [9.59, 5.86, 2.72], [2.13, 8.0, 9.25], [9.38, 2.18, 8.71], [8.15, 0.18, 6.88], [2.58, 9.62, 0.61], [4.85, 10.69, 4.59], [1.02, 5.06, 2.35], [8.26, 4.06, 7.31], [5.21, 10.33, 0.57], [4.1, 5.41, 3.71], [5.41, 5.17, 10.41], [1.94, 1.49, 10.54], [0.35, 2.62, 1.58], [0.91, 3.26, 7.97], [10.46, 1.44, 6.26], [1.94, 9.91, 4.32], [9.12, 8.42, 1.19], [10.69, 8.7, 9.82], [7.05, 0.68, 9.37], [4.68, 2.12, 10.79], [10.77, 6.57, 0.3], [1.38, 6.06, 7.44], [5.97, 4.21, 1.75], [6.28, 1.98, 6.67], [9.83, 6.4, 8.72], [4.91, 8.09, 10.08], [0.23, 8.39, 6.3], [1.67, 2.08, 4.18], [10.39, 4.24, 5.38], [9.11, 8.06, 3.74], [9.0, 4.12, 1.11], [3.63, 10.7, 8.94], [5.5, 4.5, 5.74], [0.86, 8.54, 2.16], [7.75, 9.31, 10.12], [3.76, 8.79, 2.69]], "Sn": [[2.89, 5.5, 2.18], [5.37, 8.78, 3.93], [3.91, 6.15, 5.86], [3.52, 0.38, 10.75], [1.31, 8.0, 0.18], [5.89, 4.38, 3.75], [6.3, 0.05, 5.97], [7.28, 2.45, 8.4], [8.95, 7.63, 10.21], [8.87, 8.54, 5.68], [3.98, 8.88, 8.35], [10.17, 3.19, 7.05], [9.57, 2.79, 10.63], [7.19, 10.92, 0.38], [9.94, 9.58, 2.65], [0.43, 7.66, 8.17], [7.96, 7.18, 2.31], [8.09, 1.68, 2.73], [8.93, 5.07, 4.43], [3.45, 1.22, 4.24]]}}, "density": {"method": "The volume that VASP's r²SCAN+rVV10 gave after the learned potential's quench.", "known_error": "It was 4% from the measured density (root mean square) in 45 oxide glasses and dense films.", "g_per_cm3": 5.69}, "thermal_conductivity": {"method": "Calculated by the harmonic theory of Allen and Feldman, in r²SCAN+rVV10 without spin, by our plane-wave PAW DFT code. That relaxed the cell's atoms again at its volume, to 0.003 eV/Å, and found its force constants by perturbation theory, at 500 eV and Γ. They were interpolated to 4×4×4 wavevectors, with the long-ranged forces of the Born charges. A mode's diffusivity sums its couplings to the others by the heat flux, and we gave that sum's delta function a Gaussian's standard deviation of 1.1 meV, which is four spacings of the lower half of the modes. The modes have Bose–Einstein statistics, and the structure is frozen at every temperature. Anharmonicity, the long free paths of sound waves, any electrons' heat and a film's interfaces are left out.", "known_error": "It usually reads low, and it failed its check on films. For about 55 bulk oxide glasses at room temperature, it gave a median 0.8 of the measured value, and 0.65 to 1.1 for eight in ten. About a quarter of those were measured as diffusivities, which we multiplied by our own heat capacities. For 19 oxide and nitride films the median was 0.8 too, but that range was 0.5 to 1.6, and it predicted the changes between one laboratory's films no better than assuming none. In–Zn and In–Ga–Zn oxides read 0.45 to 0.75, and no oxide of Hf or Zr could be checked. Other temperatures are nearly unchecked, and the cold values can be much lower still, as Si₃N₄'s was at 100 K.", "at_300_k_w_per_m_k": 0.712, "along_x_y_and_z_at_300_k_w_per_m_k": [0.689, 0.671, 0.776], "by_temperature_w_per_m_k": {"100 K": 0.391, "150 K": 0.518, "200 K": 0.606, "250 K": 0.668, "300 K": 0.712, "400 K": 0.767, "500 K": 0.798, "600 K": 0.816}}, "dielectric_response": {"method": "Perturbation theory in r²SCAN+rVV10 by our DFT code, on a shifted 2×2×2 mesh, with the ions' part from the harmonic modes at Γ. One soft mode can dominate that part in a cell.", "known_error": "These weren't themselves checked against measurements. In 356 oxide cells both constants were a median 2% above those of a method in VASP, whose static constant erred by about 25% against measured oxides. That one was 1.6 to 1.8 times too high for five of nine films with much La or Zr, and only 0.4 to 0.6 of the four highest measured constants, those of Nb₂O₅, SrTa₂O₆, LaLuO₃ and a bismuth borate.", "electronic_dielectric_constant": 3.83, "static_dielectric_constant": 13.8, "mean_born_charges_e": {"Ga": 3.02, "Ge": 3.65, "O": -1.98, "Sn": 4.03}}, "run_times": ["r²SCAN+rVV10 relaxation, perturbation theory with a field and Allen–Feldman sums in our DFT code (101 atoms): 629 s on 16 vCPUs (AMD EPYC)."]}